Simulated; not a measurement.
{"formula": "C6H4CrErNO6", "space_group": "P2_12_12_1", "property": "relaxed structure and formation energy", "method": {"name": "r²SCAN+rVV10", "program": "our DFT code", "known_error": "On molecular and organic crystals with hydrogen in our tests, none with a Hubbard U, it put 14 formation energies 0.1 eV per atom below their measured enthalpies, and made volumes 5% too small, on average. Its competing phases and elements may have used any of our builds. Put on one zero, their energies agreed within 0.13 meV per atom in nine of ten, but about one magnetic run in fifty ended in another state."}, "notes": ["The hull is built from a list of measured and predicted phases of these elements, in the same method. Most of those were relaxed by a learned potential and then loosely by DFT, which in a few left the potential's cell as it was.", "The formation energy leaves out zero-point energy, which matters with so much hydrogen.", "An organic compound can lie far above the hull and still keep, since its bonds change only over high barriers.", "The groups are judged by their atoms' distances, and leave out bonds to metals.", "A label such as H1 counts that element's sites, in the structure's order.", "Our list of phases has no other structure of this formula, so none was compared.", "Er is calculated as trivalent, with its 4f electrons held in the core, so their moment and levels are left out. Its PAW file is pslibrary's, regenerated with an added f projector that was set by agreement with VASP.", "Holding 4f in the core leaves false steps in formation energy from one lanthanide to the next. In our tests against measurement, and relative to La₂O₃, the sesquioxides in plain r²SCAN are bound too weakly by 0.4 eV for each Pr, 0.25 for Nd and 0.1 for Sm, and too strongly by up to 0.1 for Tb to Er and 0.2 for Tm. Gd's and Lu's, with 4f in the valence, are 0.15 and 0.2 too weak on that scale. The steps are smaller in alloys. The energy above the hull mostly cancels these steps. A frozen 4f shell overstates the lanthanides' contraction. In our r²SCAN tests against measured cells, insulators' volumes were typically 2% too large with Pr or Nd and 1 to 2% too small with Dy to Tm, against 0.5% too large with Y, La or Lu.", "The gap in r²SCAN+rVV10 is usually too narrow, but the 4f levels that are left out, above all Pr's and Tb's, can really lie inside a wide gap, and make the real one narrower still."], "values": {"formation_energy_eV_per_atom": -1.095, "energy_above_hull_meV_per_atom": 270, "band_gap_eV": 2.75, "gap_is_direct": false, "least_direct_gap_eV": 2.81, "density_g_per_cm3": 3.16, "volume_Å3_per_atom": 11.2, "magnetic_order_without_4f_moments": "none", "covalent_groups_of_non_metals_per_formula_unit": {"C6H4NO2": 1}, "dimensions_of_bonding": 3, "is_polar": false, "nearest_neighbours_Å": {"H–C": 1.08, "C–O": 1.25, "N–C": 1.34, "C–C": 1.38, "Cr–O": 1.58, "Er–O": 2.24}, "neighbours": {"N": "2 C at 1.34 Å (118° apart) and 1 Er at 2.53 Å", "H1, H2, H3 and H4": "1 C at 1.08 to 1.09 Å", "Er": "7 O at 2.24 to 2.50 Å and 1 N at 2.53 Å", "Cr": "4 O at 1.58 to 1.69 Å [CrO₄ tetrahedron, angles 101 to 112°]", "C1 and C6": "1 H at 1.08 Å and 2 C at 1.38 to 1.39 Å (C–C–C 118 to 119°)", "C2 and C5": "1 H at 1.08 to 1.09 Å, 1 N at 1.34 Å and 1 C at 1.38 to 1.39 Å (N–C–C 122 to 123°)", "C3": "2 O at 1.25 and 1.26 Å (126° apart) and 1 C at 1.50 Å", "C4": "3 C (2 at 1.39 and 1 at 1.50 Å)", "O1 and O4": "1 C at 1.25 to 1.26 Å and 1 Er at 2.24 to 2.28 Å", "O2": "1 Cr at 1.63 Å and 1 Er at 2.24 Å", "O3": "1 Cr at 1.58 Å", "O5 and O6": "1 Cr at 1.65 to 1.69 Å and 2 Er at 2.30 to 2.50 Å"}, "shortest_distances_of_other_pairs_Å": {"Er–Cr": 3.11, "Er–Er": 3.9}, "lowest_mixture_of_other_formulas": [{"formula": "NH4CH2O2N", "space_group": "Ibam", "share_of_atoms": 0.289, "formation_energy_eV_per_atom": -0.731, "structure_is_from": "the Materials Project"}, {"formula": "Er(CO3)(OH)", "space_group": "P2_12_12_1", "share_of_atoms": 0.276, "formation_energy_eV_per_atom": -2.414, "structure_is_by_analogy": true}, {"formula": "C", "share_of_atoms": 0.25}, {"formula": "Cr2O3", "space_group": "R-3c", "share_of_atoms": 0.066, "formation_energy_eV_per_atom": -2.488, "structure_is_from": "the Materials Project"}, {"formula": "ErCrO3", "space_group": "Pnma", "share_of_atoms": 0.066, "formation_energy_eV_per_atom": -3.33, "structure_is_from": "the Materials Project"}, {"formula": "CrO(OH)", "space_group": "Pmn2_1", "share_of_atoms": 0.053, "formation_energy_eV_per_atom": -1.982, "structure_is_from": "the Materials Project"}], "energy_above_that_mixture_meV_per_atom": 270}, "measured": ["Measured at 298 K: a = 6.636 Å, b = 6.980 Å and c = 18.980 Å (Liu et al., Acta Crystallographica E, 2007; COD 2213111). The relaxed volume is 3.2% smaller. In the measured cell, the relaxed fractional coordinates put every atom but H within 0.08 Å of its measured place, and every H within 0.22 Å. A measured place of H is often rough, above all where it was found with X-rays, which hardly see H and put it too near the atom that it is bonded to.", "Measured: volume 11.57 Å³/atom (298 K, diffraction)."], "structure": {"cell": {"a": 6.54, "b": 6.908, "c": 18.844}, "sites": [["N", "4a", 0.2334, 0.0408, 0.3941], ["H", "4a", 0.0317, 0.6991, 0.1172], ["H", "4a", 0.0148, 0.1307, 0.9145], ["H", "4a", 0.1213, 0.6859, 0.9885], ["H", "4a", 0.0865, 0.162, 0.0445], ["Er", "4a", 0.1171, 0.8577, 0.7759], ["Cr", "4a", 0.1703, 0.6208, 0.2798], ["C", "4a", 0.0135, 0.1135, 0.4916], ["C", "4a", 0.0629, 0.121, 0.4203], ["C", "4a", 0.1068, 0.0353, 0.6161], ["C", "4a", 0.1433, 0.0161, 0.5379], ["C", "4a", 0.1491, 0.0639, 0.938], ["C", "4a", 0.1895, 0.0827, 0.0101], ["O", "4a", 0.0379, 0.1974, 0.6356], ["O", "4a", 0.0429, 0.1543, 0.2636], ["O", "4a", 0.1282, 0.5579, 0.3592], ["O", "4a", 0.1466, 0.8952, 0.6561], ["O", "4a", 0.1781, 0.5439, 0.7396], ["O", "4a", 0.1838, 0.1841, 0.7759]], "relaxed_in": "r²SCAN+rVV10", "before_relaxation": {"source": "a measured one from the Crystallography Open Database", "space_group": "P2_12_12_1", "cell": {"a": 6.636, "b": 6.98, "c": 18.98}, "sites": [["N", "4a", 0.2392, 0.0412, 0.3953], ["H", "4a", 0.0133, 0.685, 0.1097], ["H", "4a", 0.0376, 0.1286, 0.9217], ["H", "4a", 0.0898, 0.6807, 0.9912], ["H", "4a", 0.1155, 0.1603, 0.0397], ["Er", "4a", 0.116, 0.8566, 0.7754], ["Cr", "4a", 0.1695, 0.6228, 0.2788], ["C", "4a", 0.0238, 0.1172, 0.4921], ["C", "4a", 0.0732, 0.1223, 0.4212], ["C", "4a", 0.1074, 0.0369, 0.6162], ["C", "4a", 0.146, 0.0168, 0.5372], ["C", "4a", 0.1494, 0.0645, 0.9395], ["C", "4a", 0.1934, 0.0825, 0.0107], ["O", "4a", 0.0369, 0.1943, 0.6353], ["O", "4a", 0.0419, 0.1525, 0.264], ["O", "4a", 0.126, 0.561, 0.3579], ["O", "4a", 0.1454, 0.8963, 0.6558], ["O", "4a", 0.1785, 0.5422, 0.7393], ["O", "4a", 0.1846, 0.1817, 0.7757]]}}, "notes_on_the_results": {"notes": ["DFT reaches this structure both by itself and after a learned potential has taken the relaxation's first steps. No distortion of lower symmetry was looked for, except any that an order of spins or orbitals brings, so the crystal may be unstable against one.", "Through its 1 N and 7 O, Er shares edges with 2 Er and 1 Cr, and corners with 3 Cr. Through its 4 O, Cr shares an edge with 1 Er, and corners with 3 Er. That count leaves out C.", "The formation energy is relative to N₂ molecules, H₂ molecules, hcp Er (taken without spin, though weak 5d moments would lower that metal by about 20 meV per atom in r²SCAN with 4f frozen), antiferromagnetic bcc Cr, graphite and O₂ molecules.", "The relaxed crystal is itself among the listed phases, and the Materials Project or the COD lists a sample in its space group.", "No moments survive from a start with parallel spins.", "The band gap is indirect, from a point near k = (0, 0.2, 0) to the zone-boundary point k = (0.5, 0, 0.5). The least direct gap lies at the zone-boundary point k = (0.5, 0, 0.5). Here k is in the reciprocal axes of the conventional cell."]}, "run_times": {"relaxation_and_ground_state": ["The learned potential PET-OMat, first guess at the structure, which DFT may not use (76 atoms): 26 s on 4 vCPUs (AMD EPYC).", "Our DFT code, r²SCAN+rVV10 single point, 3 runs (76 atoms): from 27 s (12 k-points, spin-polarised) to 40 s (50 k-points) on 16 vCPUs (AMD EPYC), summing to 1.7 min.", "Our DFT code, r²SCAN+rVV10 relaxation, 2 runs (76 atoms): 27 s (8 k-points, 8 steps) and 55 s (12 k-points, 10 steps) on 16 vCPUs (AMD EPYC).", "Our DFT code, r²SCAN+rVV10 single point with band energies, 2 runs (76 atoms, 12 k-points): 34 s (bands at 28 k-points) and 53 s (bands at 34 k-points) on 16 vCPUs (AMD EPYC).", "Together these used 74 vCPU-minutes."]}}